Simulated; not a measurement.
{"formula": "RbFeSe2", "space_group": "C2/c", "property": "electric field gradients and quadrupole couplings", "method": {"name": "r²SCAN+rVV10", "program": "dft", "known_error": "In our tests on 74 crystals, none a known magnet or with a U, 83 quadrupole couplings lay typically 10% from the measured ones, but small ones can be far off, and in four salts with nearly degenerate d orbitals Fe's Mössbauer splittings were mostly 1.6 to 3 times too large."}, "notes": ["The gradients are for atoms at rest. Vzz is the tensor's principal value of largest size. A coupling is the size of eQVzz/h, for the isotope's tabulated quadrupole moment Q (Stone, IAEA, INDC(NDS)-0833, 2021).", "The gradients are those of the magnetic state, whose order, uneven filling of the orbitals or slight distortion can give a site a gradient or an asymmetry that the structure's symmetry forbids. Where it makes a site's atoms differ, the largest is given. An NQR line leaves out the hyperfine field of that order, which would split it.", "The remaining notes are on the crystal's structure and ground state.", "Without a U, the gap in r²SCAN+rVV10 of a compound with moments on an open d shell can be several times too narrow.", "r²SCAN+rVV10 can choose the wrong magnetic order, or give one to a crystal that really has none."], "structure": {"cell": {"a": 7.384, "b": 11.986, "c": 5.688, "beta": 112.84}, "sites": [["Rb", "4e", 0, 0.141, 0.25], ["Fe", "4e", 0, 0.5025, 0.25], ["Se", "8f", 0.1962, 0.3893, 0.1027]], "relaxed_in": "r²SCAN+rVV10", "starting_structure": "a calculated one from the Materials Project"}, "values": {"sites": {"Rb": {"Vzz_1e21_V_per_m2": 1.72, "asymmetry": 0.39, "Vzz_axis": "at 34° to its shortest bond (to Se)", "isotope": "87Rb", "quadrupole_coupling_size_MHz": 5.56, "highest_NQR_line_MHz": 2.85}, "Fe": {"Vzz_1e21_V_per_m2": -1.45, "asymmetry": 0.41}, "Se": {"Vzz_1e21_V_per_m2": -10.8, "asymmetry": 0.37}}}, "ground_state": {"method": "r²SCAN+rVV10", "program": "dft", "energy_above_hull_meV_per_atom": 0, "magnetic_order": "antiferromagnetic"}, "run_times": {"this_property": ["r²SCAN+rVV10 single point with electric field gradients (8 atoms, 200 k-points, spin-polarised): 39 s on 16 vCPUs (AMD EPYC)."]}}